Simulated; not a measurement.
{"material": "amorphous SiO₂/largely crystalline HfO₂ with an oxide layer of 50% Dy and 50% V", "family": "dipole layers between amorphous silica and largely crystalline hafnia", "design": {"dopant": "Dy", "codopant": "V", "share": 50}, "added_cations_1e14_per_cm2": {"Dy": 3.63, "V": 3.63}, "method": "Learned potentials made this structure. NEP89 quenched the two films, and PET-MAD relaxed them, and then, with every mass set to 25 u, melted the middle of the stack at 5000 K, held it at 3200 K for 4.5 ps, cooled it to 1400 K in 9 ps and then to 100 K, and relaxed it. r²SCAN in our DFT code at 500 eV (PAW, Γ point, dipole correction) then relaxed it for up to 12 steps, towards 0.12 eV/Å. Atoms tagged 0 stayed where the potentials put them, and those tagged 2 moved as one body. The undoped stacks' and crystalline oxides' values were calculated beforehand in our DFT code, with the same PAW files. A threshold shift is the vacuum step of a blank, which is the same stack with a layer of HfO₂, less this stack's. The learned potential is poor for open 4f shells, so it melted Y in place of Dy, and only the DFT relaxation tells the two apart. There Dy is trivalent, with its 4f electrons held in the core, so their levels are left out of the gap.", "check_against_measurements": "This method missed its check: for six elements, differences between mean shifts were 0.32 V off, where 0.25 was allowed and predicting no change gives 0.44. That supports a large change's direction, and not its size. The other quantities are unchecked. Measured with Dy alone, in other stacks: about −0.25 V from a 1 nm cap, of which an unknown share reached the interface (Van Elshocht et al., Journal of Vacuum Science and Technology B 27, 209, 2009). No measured shift was compared for V.", "limits": "There is no silicon channel, gate metal or fixed charge, and the layer was put at the interface by hand. The potentials have no explicit long-range electrostatics. PET-MAD's energies favour large dipoles more than r²SCAN's do, so it probably exaggerates differences between layers. The slab's free faces can set its gap. The melt's height is fixed by an assumed volume for each oxide, which the added thickness mostly repeats.", "note": "This is one small glass. Its step scatters from glass to glass by 0.6 to 1.2 V, depending on the layer, so only the mean of many is a prediction. A state's shares are as our DFT code divides it among the atoms, and another division would give other shares.", "caution": "Some of these results are doubtful; see the notes after them.", "zero_of_the_shifts": "The blank only adds HfO₂ to HfO₂, which should shift nothing, yet its vacuum step lies 0.26 ± 0.05 V from that of the stack with no layer, for an unknown cause. So the zero of these shifts is unsure by about that much, and those from the blank were mostly more negative than the measured ones.", "threshold_shift_of_all_cells_V": {"mean": -0.297, "standard_error": 0.083, "cells": 126, "mean_from_the_stack_with_no_layer": -0.037}, "r2SCAN": {"vacuum_step_hafnia_less_silica_eV": -1.304, "slab_gap_eV": 2.192, "highest_filled_state_shares": {"O": 0.95, "Si": 0.0, "Hf": 0.04, "Dy": 0.0, "V": 0.0}, "lowest_empty_state_shares": {"O": 0.24, "Si": 0.0, "Hf": 0.03, "Dy": 0.0, "V": 0.73}, "threshold_shift_V": -0.255, "largest_force_left_eV_per_angstrom": 0.102, "dopants": {"Dy": {"effective_coordination_number": 5.21, "oxygen_bond_angstrom": 2.248, "share_of_its_oxygens_on_Si": 0.32, "share_of_its_oxygens_on_Hf": 0.53}, "V": {"effective_coordination_number": 4.45, "oxygen_bond_angstrom": 1.769, "share_of_its_oxygens_on_Si": 0.05, "share_of_its_oxygens_on_Hf": 0.68}}, "Si_O_Si_bridges": 43, "oxygens_on_one_Si": 10, "O_O_bonds": 0}, "structure_from_the_learned_potentials": {"cell_angstrom": [10.5, 10.5, 30.0], "elements": "O O Si O O O O Si Si O O Si O O O Si O O Si Si Si O O Si O O O Si O O Si Si O O O O O Si Si O O O Si Si O O Si O O Si O O O O O O O O O Si O Si Si O O O O Si Si O O Si O Hf O Hf O Hf Hf O O Hf Hf O O O O Hf O O O O O O O Hf O Hf O Hf O Hf O O Hf O O Hf O O O Hf O Hf O O O O O Hf O O O Hf O O O O Hf Hf O Hf Hf Hf O O O Hf O O O O O Hf O O O O Dy O Dy O V O O O Dy O O O O Dy O V O O V V", "tags": "011101000101001110010010000011001100010010101110111010100001101011110111112211121121222211222112111112122111222222221111121112121221121222211222111111111111111111111111", "positions_angstrom": [[2.293, 9.936, 7.377], [7.986, 0.625, 10.111], [7.108, 8.291, 13.518], [2.266, 5.778, 10.77], [10.026, 10.475, 7.582], [10.236, 5.838, 12.15], [7.614, 9.796, 6.274], [3.198, 8.731, 6.783], [0.568, 2.601, 8.85], [1.943, 0.012, 12.114], [9.346, 1.275, 5.486], [5.169, 8.919, 11.187], [1.461, 1.271, 8.858], [9.196, 4.045, 5.617], [5.635, 3.573, 12.731], [6.45, 6.36, 9.972], [8.185, 7.474, 12.64], [6.15, 9.936, 8.429], [1.002, 10.329, 8.277], [7.231, 3.463, 12.813], [3.392, 6.002, 7.659], [3.493, 7.612, 7.936], [7.937, 4.923, 13.01], [0.441, 7.893, 5.983], [5.853, 1.203, 6.468], [0.282, 7.858, 7.624], [1.754, 5.787, 7.726], [6.083, 5.442, 6.925], [7.958, 6.014, 10.528], [5.606, 10.462, 10.875], [0.398, 6.431, 8.435], [9.341, 2.633, 6.406], [5.465, 5.441, 10.85], [3.621, 3.674, 11.107], [2.081, 8.043, 5.711], [0.166, 2.857, 7.308], [4.703, 9.292, 6.301], [2.835, 4.466, 9.944], [6.062, 10.117, 6.813], [10.09, 9.16, 5.401], [3.096, 4.529, 16.202], [6.029, 2.026, 8.928], [2.781, 2.955, 15.996], [9.2, 10.286, 6.177], [1.199, 9.449, 9.69], [1.495, 3.758, 9.446], [2.01, 9.274, 11.112], [9.614, 5.577, 7.839], [9.664, 1.258, 12.227], [4.653, 4.603, 11.986], [9.802, 2.478, 9.832], [6.267, 6.156, 8.368], [6.724, 7.493, 14.877], [4.55, 5.86, 6.458], [1.336, 7.977, 11.892], [10.116, 6.56, 5.471], [7.469, 5.895, 6.151], [5.995, 3.833, 6.928], [8.076, 2.392, 7.386], [6.446, 0.553, 9.603], [5.576, 8.45, 12.768], [9.087, 5.544, 6.262], [8.859, 1.75, 10.93], [3.85, 4.76, 8.629], [0.257, 8.335, 16.613], [9.88, 3.063, 17.508], [6.048, 7.902, 10.29], [0.931, 6.552, 11.286], [6.465, 2.39, 7.411], [7.768, 2.851, 11.425], [0.117, 6.78, 9.921], [8.607, 6.039, 12.031], [6.321, 4.702, 20.876], [8.013, 0.712, 20.522], [4.617, 0.564, 22.589], [8.109, 1.826, 24.168], [3.695, 5.084, 18.797], [1.043, 6.032, 20.473], [0.454, 1.45, 16.792], [6.355, 2.977, 24.597], [6.335, 9.885, 20.932], [5.344, 1.345, 17.166], [9.855, 4.412, 23.066], [5.115, 10.439, 18.672], [4.616, 5.814, 22.584], [9.862, 0.535, 24.542], [1.105, 0.569, 22.585], [4.611, 7.073, 24.165], [5.626, 5.162, 15.791], [1.513, 2.584, 15.058], [9.864, 8.227, 24.595], [8.112, 8.542, 22.782], [4.614, 8.541, 22.777], [3.058, 9.916, 20.882], [5.951, 5.304, 18.261], [4.61, 1.826, 24.168], [6.324, 1.928, 20.658], [4.625, 6.118, 20.402], [6.448, 0.167, 16.065], [4.604, 0.852, 20.446], [9.649, 0.905, 15.376], [1.106, 1.826, 24.167], [7.951, 10.061, 18.901], [1.106, 3.293, 22.775], [1.108, 7.077, 24.162], [9.809, 10.258, 20.939], [6.808, 2.597, 17.42], [2.64, 3.394, 19.323], [6.365, 0.536, 24.54], [4.609, 3.288, 22.773], [2.858, 5.784, 24.527], [9.862, 9.664, 23.069], [8.104, 5.819, 22.585], [2.857, 4.407, 23.063], [8.106, 3.292, 22.777], [1.1, 5.817, 22.582], [1.719, 6.955, 18.575], [2.746, 4.583, 20.985], [4.182, 6.96, 16.767], [6.646, 3.422, 19.236], [0.901, 4.656, 18.969], [2.859, 8.224, 24.593], [2.776, 9.171, 17.635], [6.338, 8.752, 19.179], [2.814, 1.81, 20.542], [6.36, 5.784, 24.541], [1.165, 8.976, 19.776], [6.359, 8.226, 24.599], [1.22, 0.416, 20.429], [6.364, 9.659, 23.071], [8.117, 0.568, 22.586], [7.783, 0.781, 14.805], [8.159, 6.054, 20.441], [6.358, 4.411, 23.068], [0.345, 0.321, 18.366], [9.856, 2.978, 24.595], [2.859, 0.535, 24.536], [8.11, 7.074, 24.169], [2.858, 2.976, 24.593], [1.551, 0.031, 15.572], [8.512, 2.526, 19.771], [1.111, 8.544, 22.771], [9.855, 5.785, 24.537], [2.862, 9.66, 23.068], [7.698, 9.775, 13.6], [0.542, 2.396, 19.862], [9.827, 4.705, 20.951], [6.484, 7.22, 20.558], [4.509, 7.006, 14.484], [4.011, 5.584, 13.065], [7.431, 5.914, 16.808], [3.587, 8.803, 10.939], [2.624, 8.187, 19.194], [7.512, 2.563, 14.107], [4.608, 2.562, 18.914], [2.586, 8.082, 14.984], [9.762, 8.8, 18.588], [4.114, 2.087, 15.795], [2.813, 7.108, 20.794], [8.358, 4.832, 18.799], [2.172, 2.452, 17.479], [0.817, 1.013, 13.535], [7.735, 7.567, 18.176], [4.444, 5.386, 17.07], [9.802, 7.168, 20.187], [4.485, 7.84, 19.202], [9.954, 3.537, 19.145], [1.796, 8.931, 16.189]]}, "structure_after_r2SCAN": {"cell_angstrom": [10.5, 10.5, 30.0], "elements": "O O Si O O O O Si Si O O Si O O O Si O O Si Si Si O O Si O O O Si O O Si Si O O O O O Si Si O O O Si Si O O Si O O Si O O O O O O O O O Si O Si Si O O O O Si Si O O Si O Hf O Hf O Hf Hf O O Hf Hf O O O O Hf O O O O O O O Hf O Hf O Hf O Hf O O Hf O O Hf O O O Hf O Hf O O O O O Hf O O O Hf O O O O Hf Hf O Hf Hf Hf O O O Hf O O O O O Hf O O O O Dy O Dy O V O O O Dy O O O O Dy O V O O V V", "tags": "011101000101001110010010000011001100010010101110111010100001101011110111112211121121222211222112111112122111222222221111121112121221121222211222111111111111111111111111", "positions_angstrom": [[2.293, 9.936, 7.377], [7.948, 0.675, 10.161], [7.185, 8.439, 13.347], [2.269, 5.798, 10.742], [10.026, 10.475, 7.582], [10.248, 5.847, 12.131], [7.614, 9.796, 6.274], [3.198, 8.731, 6.783], [0.568, 2.601, 8.85], [1.951, 0.071, 11.998], [9.346, 1.275, 5.486], [5.148, 8.935, 11.11], [1.461, 1.271, 8.858], [9.196, 4.045, 5.617], [5.637, 3.643, 12.711], [6.46, 6.394, 9.95], [8.288, 7.619, 12.5], [6.15, 9.936, 8.429], [1.002, 10.329, 8.277], [7.234, 3.631, 12.766], [3.392, 6.002, 7.659], [3.493, 7.612, 7.936], [7.872, 5.117, 12.944], [0.441, 7.893, 5.983], [5.853, 1.203, 6.468], [0.282, 7.858, 7.624], [1.754, 5.787, 7.726], [6.083, 5.442, 6.925], [7.98, 6.072, 10.462], [5.542, 10.49, 10.837], [0.398, 6.431, 8.435], [9.341, 2.633, 6.406], [5.48, 5.48, 10.834], [3.622, 3.7, 11.098], [2.081, 8.043, 5.711], [0.166, 2.857, 7.308], [4.703, 9.292, 6.301], [2.83, 4.477, 9.932], [6.062, 10.117, 6.813], [10.09, 9.16, 5.401], [3.265, 4.788, 16.08], [6.029, 2.026, 8.928], [2.987, 3.224, 15.747], [9.2, 10.286, 6.177], [1.183, 9.43, 9.663], [1.49, 3.759, 9.453], [2.004, 9.28, 11.073], [9.614, 5.577, 7.839], [9.544, 1.352, 12.315], [4.643, 4.656, 11.963], [9.83, 2.462, 9.869], [6.267, 6.156, 8.368], [6.872, 7.704, 14.749], [4.55, 5.86, 6.458], [1.332, 8.003, 11.877], [10.116, 6.56, 5.471], [7.469, 5.895, 6.151], [5.995, 3.833, 6.928], [8.076, 2.392, 7.386], [6.427, 0.564, 9.599], [5.619, 8.47, 12.659], [9.087, 5.544, 6.262], [8.812, 1.821, 10.946], [3.85, 4.76, 8.629], [0.474, 8.697, 16.323], [10.054, 3.35, 17.206], [6.042, 7.937, 10.214], [0.944, 6.574, 11.274], [6.465, 2.39, 7.411], [7.781, 2.999, 11.382], [0.118, 6.796, 9.917], [8.636, 6.146, 11.954], [6.501, 5.079, 20.586], [8.196, 1.062, 20.22], [4.777, 0.934, 22.282], [8.269, 2.196, 23.861], [3.9, 5.431, 18.63], [1.252, 6.338, 20.162], [0.64, 1.748, 16.541], [6.515, 3.347, 24.29], [6.501, 10.246, 20.616], [5.667, 1.684, 16.807], [10.016, 4.781, 22.758], [5.366, 10.805, 18.317], [4.777, 6.184, 22.276], [10.022, 0.905, 24.235], [1.266, 0.939, 22.277], [4.771, 7.443, 23.858], [5.749, 5.439, 15.584], [1.726, 2.913, 14.779], [10.025, 8.596, 24.288], [8.273, 8.912, 22.474], [4.774, 8.91, 22.469], [3.255, 10.229, 20.52], [6.136, 5.693, 18.039], [4.77, 2.196, 23.861], [6.495, 2.28, 20.372], [4.879, 6.531, 20.129], [6.838, 0.51, 15.778], [4.796, 1.191, 20.1], [9.929, 1.104, 15.081], [1.267, 2.196, 23.86], [8.167, 10.39, 18.612], [1.266, 3.663, 22.468], [1.269, 7.447, 23.854], [9.976, 10.627, 20.653], [7.015, 3.029, 17.146], [2.826, 3.712, 19.017], [6.526, 0.905, 24.232], [4.769, 3.658, 22.466], [3.019, 6.154, 24.22], [10.022, 10.033, 22.761], [8.265, 6.189, 22.277], [3.018, 4.777, 22.756], [8.267, 3.662, 22.47], [1.261, 6.187, 22.274], [1.892, 7.332, 18.356], [2.784, 4.876, 20.691], [4.29, 7.244, 16.576], [6.816, 3.769, 18.972], [1.07, 4.985, 18.606], [3.02, 8.594, 24.286], [2.962, 9.499, 17.405], [6.55, 9.109, 18.859], [3.002, 2.137, 20.236], [6.52, 6.154, 24.234], [1.308, 9.33, 19.541], [6.52, 8.595, 24.291], [1.379, 0.778, 20.124], [6.525, 10.029, 22.764], [8.277, 0.938, 22.279], [8.111, 0.966, 14.382], [8.367, 6.407, 20.132], [6.518, 4.78, 22.76], [0.503, 0.635, 18.102], [10.017, 3.348, 24.288], [3.02, 0.904, 24.228], [8.271, 7.444, 23.862], [3.018, 3.345, 24.286], [1.832, 0.366, 15.312], [8.691, 2.87, 19.481], [1.272, 8.913, 22.464], [10.016, 6.155, 24.23], [3.023, 10.029, 22.761], [7.68, 9.937, 13.269], [0.723, 2.746, 19.565], [10.012, 5.043, 20.633], [6.719, 7.605, 20.272], [4.608, 7.142, 14.324], [3.98, 5.649, 13.009], [7.595, 6.214, 16.518], [3.569, 8.782, 10.889], [2.805, 8.572, 19.011], [7.626, 2.806, 14.067], [4.796, 2.9, 18.594], [2.801, 8.373, 14.742], [9.96, 9.102, 18.288], [4.331, 2.385, 15.514], [3.013, 7.451, 20.54], [8.559, 5.161, 18.494], [2.367, 2.675, 17.208], [0.996, 1.309, 13.356], [7.931, 7.878, 17.876], [4.613, 5.687, 16.903], [9.996, 7.507, 19.891], [4.69, 8.226, 18.949], [10.13, 3.891, 18.826], [2.027, 9.261, 15.935]]}, "notes_on_the_results": {"known_limit": "Where our DFT code holds a lanthanide's 4f shell in the core, it uses pslibrary's PAW files with an added f projector. That projector was set by agreement with VASP, so a repeat in VASP isn't wholly independent. "}, "run_times": ["melt and quench of 2 cells with the learned potential PET-MAD, 64 runs (168 atoms): 2,543 to 5,725 s each on 4 vCPUs (AMD EPYC, Intel Xeon).", "r²SCAN relaxation in our DFT code, 128 runs (168 atoms): 115 to 1,198 s each on 16 vCPUs (AMD EPYC, Intel Xeon).", "HSE06 single point in our DFT code, 4 runs (168 atoms): 693 to 1,513 s each on 16 vCPUs (AMD EPYC, Intel Xeon)."]}